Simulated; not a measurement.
{"formula": "LaMgGeSi", "space_group": "I4_1/amd", "property": "plasma frequency and Fermi velocity", "method": {"name": "r²SCAN", "program": "The DFT code and BoltzTraP2 26.3.1", "known_error": "In our tests on 28 metals, its plasma frequencies missed the measured ones by 13% in the median and were mostly too high, most of all in the magnets Fe and FeSn, at 1.7 and 2.6 times the measured."}, "notes": ["BoltzTraP2 interpolated the bands from 416 irreducible k-points. The sums over the Fermi surface are at 300 K, without spin–orbit coupling. The plasma frequency is Drude's, unscreened. All electrons are taken to have one mean free path λ, which isn't calculated. Correlations that make electrons heavier are left out."], "values": {"plasma_frequency_eV": 3.07, "rms_fermi_velocity_1e5_m_per_s": 6.36, "resistivity_times_mean_free_path_1e-16_ohm_m2": 34.7, "lowest_plasma_frequency_eV": 2.2, "highest_plasma_frequency_eV": 3.42, "resistivity_times_mean_free_path_along_best_axis_1e-16_ohm_m2": 28.8, "resistivity_times_mean_free_path_along_worst_axis_1e-16_ohm_m2": 59.0}, "structure": {"origin_choice": 2, "cell": {"a": 4.351, "c": 37.304}, "sites": [["La", "8e", 0, 0.25, 0.2978], ["Mg", "8e", 0, 0.25, 0.125], ["Ge", "8e", 0, 0.25, 0.8274], ["Si", "8e", 0, 0.25, 0.7635]], "relaxed_in": "r²SCAN", "starting_structure": "a calculated one, made by putting other elements into a structure from the Materials Project or the Crystallography Open Database and relaxing it with the learned potential PET-OMat"}, "ground_state": {"method": "r²SCAN", "program": "dft", "energy_above_hull_meV_per_atom": 0, "magnetic_order": "none"}, "notes_on_the_results": {"notes": ["The plasma frequency is 3.42 eV in the ab plane and 2.20 along c, with a root mean square of 3.07. On their own k-mesh, these sums have 0.20 states per eV and atom at the Fermi level.", "The resistivity times λ is 28.8 × 10⁻¹⁶ Ω m² in the ab plane and 59.0 along c, with a harmonic mean of 34.7."]}, "run_times": {"this_property": ["r²SCAN single point with band energies, 7 runs (16 atoms, 243 k-points): from 12 s (bands at 35 k-points) to 55 s (bands at 320 k-points) on 16 vCPUs (AMD EPYC), summing to 3.8 min.", "BoltzTraP2, band interpolation and Boltzmann transport, 4 runs (16 atoms, 5 bands): from 2 s (35 irreducible k-points) to 5 s (416 irreducible k-points) on 4 vCPUs (Intel Xeon), summing to 14 s.", "Together these used 62 vCPU-minutes."]}}